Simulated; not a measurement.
{"material": "amorphous Si₀.₉Al₀.₁O₁.₉₅ on 4H-SiC", "family": "amorphous insulators on GaN and silicon carbide", "design": {"channel": "4H-SiC", "host": "Si", "guest": "Al", "share": 0.1, "nitrogen": 0}, "what": "one cell of amorphous Si₀.₉Al₀.₁O₁.₉₅", "formula": "Al4O78Si36", "method": "Quenched from the melt with the learned potential PET-MAD, which also gave the vibrations, and relaxed with its cell in r²SCAN (our DFT code). The gap with vibrations is from one snapshot, so its difference from the gap at rest is noisy. A gap is at Γ. It passes over one filled level for every 20 anions, and up to as many empty ones that are spread over fewer than ten atoms. The optical permittivity is from r²SCAN in VASP.", "check_against_measurements": {"summary": "Barriers for holes were compared with 18 photoemission values from three groups, mostly of simple oxides on GaN. A change of insulator within one group's values was 0.63 eV off, against 1.03 eV for predicting no change, but among the metal oxides alone it was hardly better than predicting no change. Barriers for electrons failed the same check (1.6 eV off, no better than no change), and oxynitrides, the interface's own dipole and the other properties are unchecked.", "properties": {"barrier for holes": {"bar": "missed, with an error in a change of 0.63 eV, where 0.5 was allowed and predicting no change gives 1.03", "least_change_taken_as_resolved": "0.65 eV"}}, "failed": {"barrier for electrons": "an error in a change of 1.63 eV, against a bar of 0.50 and 1.60 for predicting no change"}}, "known_limit": "Against 12 measured cases on GaN and SiC, ten of this method's conduction edges were within about 0.8 eV, as often high as low. MgO's was about 3 eV too low, and that of an oxide of Al and Ti 1.5 eV too high. So a change in the barrier for electrons between insulators was no better than predicting none.", "caveats": ["By our own rule, a cell is partly crystallised if its cations' strongest Bragg peak is over half a perfect crystal's. Glassy ones have 0.15 to 0.4 of it, and some lie between.", "The hybrid's gaps of these glasses can miss those of real films by about 2 eV either way. Silica's is 9.9 eV against a measured 8.9 (Afanas'ev and Stesmans, 2000), and MgO's barriers on GaN are 2.3 eV for holes and 0.1 for electrons, against a measured 1.2 and 2.8 (Supardan and colleagues, 2019)."], "quench_ps": 13.8, "partly_crystallised": false, "density_g_cm3": 2.298, "optical_permittivity_zz": 2.185, "gap_ev": {"r2scan": 6.006, "hse06": 7.135, "dielectric_dependent_pbe0": 10.07, "dielectric_dependent_pbe0_with_vibrations": 9.767}, "cations": {"Al": {"anions_around": 4.0, "median_bond_angstrom": 1.748}, "Si": {"anions_around": 4.0, "median_bond_angstrom": 1.62}}, "largest_force_left_ev_angstrom": 0.052, "structure_from_learned_potential": {"lattice_angstrom": [[11.957, 0.0, 0.0], [0.0, 11.957, 0.0], [0.0, 0.0, 11.957]], "sites_fractional": [["O", 0.1273, 0.0274, 0.2136], ["O", 0.1054, 0.4128, 0.6279], ["O", 0.6567, 0.8107, 0.387], ["O", 0.3169, 0.4472, 0.9001], ["Si", 0.3641, 0.0036, 0.702], ["Si", 0.7379, 0.2265, 0.3594], ["Si", 0.7366, 0.7896, 0.4953], ["Si", 0.9444, 0.6488, 0.4032], ["O", 0.2039, 0.5924, 0.0269], ["O", 0.0954, 0.9335, 0.6007], ["O", 0.2612, 0.0595, 0.3874], ["Si", 0.6064, 0.0659, 0.7596], ["O", 0.4449, 0.1792, 0.424], ["O", 0.9747, 0.6819, 0.8837], ["Si", 0.9781, 0.4477, 0.6578], ["Si", 0.0373, 0.0518, 0.5674], ["Si", 0.5255, 0.7108, 0.5992], ["O", 0.9721, 0.5785, 0.6923], ["O", 0.2053, 0.6863, 0.3343], ["Si", 0.0106, 0.2919, 0.0384], ["O", 0.7423, 0.0362, 0.076], ["Si", 0.8484, 0.378, 0.8634], ["O", 0.4983, 0.9938, 0.7224], ["Si", 0.4098, 0.3931, 0.9922], ["O", 0.3504, 0.1231, 0.1962], ["O", 0.4179, 0.5167, 0.0531], ["Si", 0.1049, 0.51, 0.071], ["O", 0.5214, 0.3611, 0.9283], ["O", 0.6122, 0.7531, 0.1184], ["O", 0.2139, 0.2856, 0.2468], ["O", 0.4502, 0.4007, 0.4754], ["O", 0.1251, 0.8819, 0.3687], ["O", 0.0502, 0.0736, 0.4323], ["Si", 0.1003, 0.3575, 0.2534], ["O", 0.4759, 0.5876, 0.5804], ["O", 0.0362, 0.952, 0.0271], ["O", 0.1082, 0.7596, 0.7344], ["O", 0.4302, 0.3261, 0.2671], ["O", 0.7243, 0.3321, 0.8395], ["Si", 0.3373, 0.2554, 0.1963], ["Si", 0.0554, 0.6434, 0.7792], ["Si", 0.4873, 0.3039, 0.3886], ["O", 0.1516, 0.5525, 0.8073], ["Si", 0.7628, 0.9839, 0.9541], ["O", 0.4723, 0.7965, 0.5074], ["O", 0.3812, 0.7432, 0.0822], ["O", 0.7611, 0.8512, 0.9738], ["O", 0.0475, 0.3704, 0.3774], ["Si", 0.4884, 0.7768, 0.1624], ["O", 0.7589, 0.195, 0.2287], ["Si", 0.3247, 0.5746, 0.9699], ["Si", 0.6208, 0.2728, 0.903], ["Si", 0.6879, 0.7435, 0.0047], ["O", 0.1072, 0.1495, 0.6359], ["O", 0.8946, 0.3149, 0.9739], ["O", 0.101, 0.3901, 0.0024], ["O", 0.6618, 0.2275, 0.023], ["O", 0.6612, 0.718, 0.5842], ["Si", 0.1918, 0.6466, 0.4642], ["Al", 0.4598, 0.037, 0.2337], ["O", 0.2193, 0.7485, 0.5488], ["Si", 0.3833, 0.4913, 0.552], ["O", 0.9054, 0.4241, 0.5481], ["Si", 0.5219, 0.8337, 0.3874], ["O", 0.9882, 0.7227, 0.2978], ["O", 0.8368, 0.3137, 0.3812], ["O", 0.6914, 0.0843, 0.6556], ["O", 0.8497, 0.7207, 0.468], ["O", 0.2783, 0.5455, 0.4819], ["Si", 0.0078, 0.0518, 0.9398], ["O", 0.2012, 0.2859, 0.7646], ["O", 0.4863, 0.9561, 0.3509], ["O", 0.0454, 0.1674, 0.0029], ["Si", 0.475, 0.7476, 0.8536], ["Si", 0.3677, 0.8729, 0.0298], ["O", 0.9817, 0.5642, 0.062], ["O", 0.5696, 0.184, 0.8152], ["Al", 0.1777, 0.1405, 0.7773], ["O", 0.3513, 0.3001, 0.0671], ["O", 0.3086, 0.0843, 0.7923], ["O", 0.4933, 0.7547, 0.7225], ["O", 0.3318, 0.4401, 0.6642], ["O", 0.0819, 0.0494, 0.8308], ["Si", 0.8969, 0.606, 0.965], ["Si", 0.1133, 0.7737, 0.2886], ["Si", 0.1375, 0.9368, 0.1123], ["Al", 0.2318, 0.4341, 0.7707], ["Si", 0.682, 0.1446, 0.1296], ["Si", 0.1782, 0.8341, 0.6457], ["O", 0.7497, 0.1196, 0.4445], ["O", 0.9299, 0.3649, 0.7559], ["O", 0.5942, 0.7146, 0.9099], ["O", 0.4567, 0.9157, 0.1315], ["Si", 0.7772, 0.0473, 0.5569], ["O", 0.8433, 0.5087, 0.8896], ["O", 0.1362, 0.8107, 0.1614], ["Si", 0.9212, 0.4093, 0.4153], ["O", 0.8779, 0.0363, 0.9069], ["O", 0.3513, 0.0578, 0.5797], ["O", 0.7859, 0.6544, 0.0251], ["O", 0.6215, 0.2935, 0.3796], ["O", 0.0569, 0.6207, 0.4774], ["Al", 0.1716, 0.285, 0.6133], ["O", 0.0046, 0.3004, 0.1736], ["O", 0.7666, 0.9129, 0.5413], ["O", 0.4271, 0.8654, 0.9092], ["O", 0.127, 0.4812, 0.2014], ["Si", 0.1409, 0.0147, 0.3494], ["O", 0.2915, 0.8869, 0.6991], ["O", 0.8937, 0.5308, 0.3602], ["Si", 0.327, 0.1382, 0.4765], ["O", 0.2544, 0.941, 0.0394], ["O", 0.5694, 0.1126, 0.1884], ["O", 0.2593, 0.2499, 0.507], ["O", 0.9065, 0.0663, 0.5962], ["O", 0.4727, 0.7481, 0.2904], ["O", 0.3746, 0.6585, 0.878], ["O", 0.6678, 0.0013, 0.8608]]}, "structure_after_r2scan": {"lattice_angstrom": [[11.781, -0.03, 0.129], [-0.03, 12.019, -0.165], [0.129, -0.165, 12.082]], "sites_fractional": [["O", 0.125, 0.0234, 0.2201], ["O", 0.1022, 0.4072, 0.6177], ["O", 0.6589, 0.8108, 0.387], ["O", 0.3197, 0.4454, 0.9001], ["Si", 0.3659, 0.0062, 0.6975], ["Si", 0.7393, 0.2218, 0.3545], ["Si", 0.7376, 0.7949, 0.4943], ["Si", 0.9432, 0.6475, 0.4025], ["O", 0.2041, 0.5936, 0.0274], ["O", 0.0866, 0.9313, 0.6045], ["O", 0.2638, 0.0459, 0.3904], ["Si", 0.6089, 0.0609, 0.7594], ["O", 0.4426, 0.1759, 0.4099], ["O", 0.979, 0.6771, 0.8862], ["Si", 0.976, 0.4443, 0.6552], ["Si", 0.035, 0.0508, 0.5716], ["Si", 0.5241, 0.7154, 0.5971], ["O", 0.9732, 0.5744, 0.6935], ["O", 0.2085, 0.6881, 0.3318], ["Si", 0.0115, 0.2942, 0.042], ["O", 0.7145, 0.0295, 0.0661], ["Si", 0.8523, 0.3724, 0.8638], ["O", 0.4993, 0.9885, 0.7235], ["Si", 0.4076, 0.3905, 0.9938], ["O", 0.3433, 0.1227, 0.1972], ["O", 0.4163, 0.5143, 0.0551], ["Si", 0.1051, 0.5118, 0.0745], ["O", 0.5221, 0.3565, 0.9315], ["O", 0.6147, 0.7619, 0.115], ["O", 0.2063, 0.2871, 0.2437], ["O", 0.4493, 0.399, 0.4694], ["O", 0.1152, 0.8777, 0.3692], ["O", 0.051, 0.0715, 0.4387], ["Si", 0.0957, 0.3645, 0.2532], ["O", 0.4785, 0.5915, 0.5703], ["O", 0.0374, 0.9533, 0.0307], ["O", 0.1082, 0.7571, 0.7325], ["O", 0.4259, 0.3261, 0.2631], ["O", 0.7265, 0.3253, 0.8428], ["Si", 0.3315, 0.2543, 0.1936], ["Si", 0.0582, 0.6405, 0.7782], ["Si", 0.4852, 0.3022, 0.3801], ["O", 0.1567, 0.5523, 0.8032], ["Si", 0.7621, 0.981, 0.949], ["O", 0.4721, 0.8014, 0.5087], ["O", 0.3834, 0.7463, 0.0851], ["O", 0.7694, 0.8497, 0.9677], ["O", 0.0453, 0.3777, 0.378], ["Si", 0.4901, 0.7834, 0.1648], ["O", 0.7642, 0.1813, 0.2262], ["Si", 0.3274, 0.573, 0.972], ["Si", 0.6234, 0.2679, 0.9104], ["Si", 0.6913, 0.746, 0.0014], ["O", 0.1079, 0.1466, 0.6403], ["O", 0.9008, 0.307, 0.9678], ["O", 0.1034, 0.3912, 0.0057], ["O", 0.665, 0.2322, 0.0307], ["O", 0.6616, 0.7262, 0.5842], ["Si", 0.193, 0.6489, 0.4598], ["Al", 0.4553, 0.0438, 0.2437], ["O", 0.2179, 0.7525, 0.5442], ["Si", 0.3845, 0.4942, 0.5457], ["O", 0.897, 0.423, 0.55], ["Si", 0.5229, 0.8368, 0.3887], ["O", 0.9881, 0.7119, 0.2935], ["O", 0.8365, 0.3118, 0.3775], ["O", 0.6844, 0.0924, 0.6509], ["O", 0.853, 0.727, 0.4683], ["O", 0.2791, 0.5483, 0.4789], ["Si", 0.0119, 0.056, 0.9506], ["O", 0.2022, 0.2905, 0.7604], ["O", 0.4906, 0.9584, 0.3523], ["O", 0.0516, 0.1681, 0.0194], ["Si", 0.4778, 0.7469, 0.8541], ["Si", 0.3713, 0.8742, 0.0345], ["O", 0.9811, 0.566, 0.066], ["O", 0.5719, 0.1716, 0.8305], ["Al", 0.1785, 0.1457, 0.778], ["O", 0.3465, 0.2977, 0.0658], ["O", 0.3117, 0.092, 0.7859], ["O", 0.4887, 0.752, 0.7228], ["O", 0.3355, 0.445, 0.659], ["O", 0.0843, 0.0579, 0.8393], ["Si", 0.8997, 0.6035, 0.9678], ["Si", 0.1121, 0.7696, 0.2865], ["Si", 0.1365, 0.9349, 0.1161], ["Al", 0.2399, 0.4355, 0.7697], ["Si", 0.6765, 0.1436, 0.1299], ["Si", 0.1742, 0.8349, 0.6442], ["O", 0.75, 0.1208, 0.4424], ["O", 0.9308, 0.3616, 0.7526], ["O", 0.5989, 0.7155, 0.9063], ["O", 0.4566, 0.9203, 0.1371], ["Si", 0.7744, 0.0532, 0.5544], ["O", 0.8482, 0.5016, 0.8964], ["O", 0.1346, 0.8094, 0.1617], ["Si", 0.9156, 0.4106, 0.4179], ["O", 0.8794, 0.0447, 0.9217], ["O", 0.3647, 0.059, 0.5761], ["O", 0.7857, 0.655, 0.0242], ["O", 0.6213, 0.2901, 0.3706], ["O", 0.0565, 0.6207, 0.4737], ["Al", 0.1703, 0.2819, 0.6124], ["O", 0.9952, 0.3135, 0.1746], ["O", 0.7662, 0.9196, 0.5379], ["O", 0.4307, 0.8644, 0.9134], ["O", 0.1281, 0.4859, 0.2029], ["Si", 0.1388, 0.0085, 0.3529], ["O", 0.2874, 0.8933, 0.6945], ["O", 0.8847, 0.5301, 0.3668], ["Si", 0.3294, 0.1319, 0.4743], ["O", 0.2556, 0.9401, 0.0433], ["O", 0.562, 0.1244, 0.1951], ["O", 0.2586, 0.2417, 0.5062], ["O", 0.9027, 0.0738, 0.5988], ["O", 0.4736, 0.7523, 0.2904], ["O", 0.3793, 0.6554, 0.8824], ["O", 0.6821, 0.9896, 0.8433]]}, "run_times": ["r²SCAN and HSE06 on the channel's crystal in our DFT code (8 atoms): 8 s on 16 vCPUs (Intel Xeon).", "melt, quench and vibrations of the glass with PET-MAD, 6 runs (118 atoms): 2,426 to 2,746 s each on 4 vCPUs (AMD EPYC).", "r²SCAN relaxation of the glass in our DFT code, 6 runs (118 atoms): 82 to 181 s each on 16 vCPUs (AMD EPYC, Intel Xeon).", "levels of the glass in our DFT code, once with HSE06 and twice with dielectric-dependent PBE0, 6 runs (118 atoms): 219 to 574 s each on 16 vCPUs (AMD EPYC, Intel Xeon).", "melt and quench of the insulator on the channel with PET-MAD, 10 runs (289 atoms): 1,073 to 1,762 s each on 16 vCPUs (AMD EPYC).", "r²SCAN relaxation of the stack in our DFT code, 10 runs (385 atoms): 147 to 280 s each on 16 vCPUs (AMD EPYC)."]}